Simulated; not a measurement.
{"formula": "CuRhAsO6", "space_group": "P-31c", "property": "lattice thermal conductivity", "of": {"temperature_K": 300}, "method": {"name": "the phonons' Boltzmann equation with three-phonon, four-phonon and isotope scattering but none by electrons or spins, and wave-like tunnelling between branches, on forces from r²SCAN", "program": "The DFT code, phono3py 4.13 and FourPhonon 1.3, with our own scripts for the force constants", "known_error": "In our test on six metals, against the lattice's part in published calculations that have the electrons' scattering, three came within 15% and three were about 2 to 4 times too high, and four carbides and nitrides that we checked for their high values were 4 to 9 times too high."}, "notes": ["The crystal is taken as perfectly ordered, and any mixing of its elements on one kind of site, as in a solid solution, would usually lower the conductivity, and greatly if their masses differ widely.", "The conductivity is a mean over directions, for the perfect lattice as it is at 0 K, whether or not that survives to this temperature.", "The force constants were fitted to the forces in 78 randomly displaced supercells, without the long-range forces of Born charges, which need a gap.", "The forces are those of the ferromagnetic state that was calculated, at 0 K. Heat that the spins carry is left out, and so is their scattering of phonons. That scattering would lower the lattice's part, above all where the spins are disordered.", "In r²SCAN the crystal has no gap, or one of under 0.1 eV. Heat that electrons carry, which is most of a good metal's, is left out, and so is their scattering of phonons. In our test, InAs, InSb and black phosphorus, whose calculated gaps are under 0.1 eV, came within 13% of their measured conductivities. Cu, TiC and θ-TaN came within 15% of the lattice's part in published calculations that have that scattering, but W was 4 times as high. Al was about 2 to 3.5 times as high as published even without it. TiN, HfN, TaC and NbC, which were checked for their high values, were 4 to 9 times as high as published lattice parts.", "The strongest bonds set the cubic forces' share, which says little of a loosely held atom.", "The carriers' medians are weighted by the heat that each mode carries, and that of the free path needn't be the product of the other two. These medians follow whichever modes still carry the heat, so more scattering can raise them.", "Branches are counted from the lowest at each wavevector.", "The phonons' mesh has 405 wavevectors, and a listed mode's share of the heat is that of all its equivalent wavevectors together. The modes nearest Γ also stand for the longer waves that the mesh misses, so their shares, and those of the lowest frequencies, depend on the mesh.", "Tunnelling between branches is in the conductivity, and is left out of the shares of the heat and of the medians.", "The heat capacity and the diffusivity too are the vibrations' alone.", "The supercells' electrons are smeared by 0.2 eV, which weakens any anomaly that comes from the Fermi surface.", "Wavevectors q are in the reciprocal axes of the conventional cell.", "The remaining notes are on the crystal's structure and ground state.", "r²SCAN binds monovalent Cu in oxides too weakly against divalent Cu and the metal, by about 0.1 eV for each Cu atom in our test against measurement. So it makes Cu₂O unstable against CuO and Cu, though the real one is stable.", "Without a U, r²SCAN can turn an insulating oxide or halide with moments into a metal.", "r²SCAN can give a metal moments that are too large, or that the real one lacks, and can choose the wrong order."], "caution": "The crystal's structure or ground state is in some doubt; see the notes after the results.", "values": {"conductivity_W_per_m_K": 7.9, "conductivity_by_axis_W_per_m_K": {"a": 9.2, "b": 9.2, "c": 5.3}, "isotopically_pure_conductivity_W_per_m_K": 7.9, "conductivity_in_100_nm_grains_W_per_m_K": 6.1, "conductivity_by_axis_within_one_100_nm_grain_W_per_m_K": {"a": 7.2, "b": 7.2, "c": 4.0}, "frequency_below_which_heat_is_carried_in_100_nm_grains_cm-1": {"50%": 100, "90%": 260}, "percent_of_heat_by_the_lowest_three_branches_in_100_nm_grains": 51, "lattice_thermal_diffusivity_mm2_per_s": 2.6, "isochoric_heat_capacity_MJ_per_m3_K": 3.05, "heat_carriers": {"median_free_path_nm": 20, "median_speed_km_per_s": 3.6, "median_lifetime_ps": 4.9, "percent_of_heat_capacity_that_carries_half_the_heat": 1.8}, "frequency_below_which_heat_is_carried_cm-1": {"50%": 89, "90%": 220}, "percent_of_heat_by_frequency_cm-1": {"0 to 50": 15, "50 to 100": 43, "100 to 150": 23, "150 to 200": 7, "200 to 250": 4, "250 to 300": 3, "300 to 350": 1, "over 350": 4}, "percent_of_heat_by_branch": {"1": 13, "2": 27, "3": 17, "4": 15, "5": 8, "6": 1, "7 to 54": 19}, "modes_that_carry_the_most_heat": [{"branch": 3, "at": "q = (1/9, 0, 0)", "equivalent_wavevectors": 6, "frequency_cm-1": 62, "speed_km_per_s": 7.1, "lifetime_ps": 13, "percent_of_heat": 5.6}, {"branch": 4, "at": "q = (1/9, 0, 1/5)", "equivalent_wavevectors": 12, "frequency_cm-1": 72, "speed_km_per_s": 6.6, "lifetime_ps": 7.8, "percent_of_heat": 4.8}, {"branch": 2, "at": "q = (1/9, 0, 1/5)", "equivalent_wavevectors": 12, "frequency_cm-1": 40, "speed_km_per_s": 3.6, "lifetime_ps": 23, "percent_of_heat": 4.3}, {"branch": 2, "at": "q = (1/9, 0, 0)", "equivalent_wavevectors": 6, "frequency_cm-1": 35, "speed_km_per_s": 4.0, "lifetime_ps": 28, "percent_of_heat": 3.8}, {"branch": 3, "at": "q = (0, 0, 1/5)", "equivalent_wavevectors": 2, "frequency_cm-1": 43, "speed_km_per_s": 5.4, "lifetime_ps": 34, "percent_of_heat": 2.7}, {"branch": 3, "at": "q = (1/9, 0, 2/5)", "equivalent_wavevectors": 12, "frequency_cm-1": 63, "speed_km_per_s": 3.5, "lifetime_ps": 16, "percent_of_heat": 2.2}, {"branch": 2, "at": "q = (2/9, −1/9, 1/5)", "equivalent_wavevectors": 6, "frequency_cm-1": 68, "speed_km_per_s": 3.8, "lifetime_ps": 23, "percent_of_heat": 1.9}, {"branch": 2, "at": "q = (2/9, 0, 1/5)", "equivalent_wavevectors": 12, "frequency_cm-1": 68, "speed_km_per_s": 3.7, "lifetime_ps": 12, "percent_of_heat": 1.9}], "heat_capacity_weighted_anharmonic_linewidth_percent_of_frequency": 2.0, "cubic_forces_at_classical_thermal_displacements_percent_of_harmonic": 13, "four_phonon_percent_of_heat_carrying_phonons_scattering": 8, "tunnelling_percent_of_conductivity": 6}, "structure": {"cell": {"a": 4.926, "c": 8.56}, "sites": [["Cu", "2b", 0, 0, 0], ["Rh", "2c", "1/3", "2/3", 0.25], ["As", "2d", "2/3", "1/3", 0.25], ["O", "12i", 0.0177, 0.3601, 0.6312]], "relaxed_in": "r²SCAN", "starting_structure": "a calculated one from the Alexandria database"}, "ground_state": {"method": "r²SCAN", "program": "dft", "energy_above_hull_meV_per_atom": 101, "magnetic_order": "ferromagnetic"}, "notes_on_the_results": {"notes": ["The conductivity would be 9% higher without four-phonon scattering, and 3% lower in the relaxation-time approximation.", "Our own correction for the longest sound waves, which phono3py's mesh samples poorly, gives 10% of the conductivity.", "The grains' walls are taken to scatter every phonon. The conductivity in grains includes 0.48 W/(m K) of tunnelling, which was calculated again with the walls' scattering added to the modes' widths. The values by axis within one grain include tunnelling.", "Tunnelling isn't calculated again for the mean values without four-phonon scattering and with one isotope of each element, but is held at 0.48 W/(m K).", "By the fitted force constants, the lowest optical mode at Γ is 56 cm⁻¹, moving the atoms mostly perpendicular to c, with 37% of its kinetic energy on Rh, 33% on O and 30% on As; and the lowest mode of the waves that double the cell, at A, is 42 cm⁻¹, moving the atoms mostly perpendicular to c, with 33% of its kinetic energy on Rh, 30% on O, 25% on As and 12% on Cu. A mode can be low because its atoms are heavy, so these shares needn't show which atom is held most loosely. But a separate calculation by frozen waves gave 36 cm⁻¹ for the lowest optical mode at Γ. So at least one of the two calculations is off there, and the conductivity may be too.", "A separate calculation of its harmonic spectrum, by frozen waves, found no imaginary mode at its own wavevectors.", "The remaining notes are on the crystal's structure and ground state.", "The Cu and Rh ions lie on a symmetry axis and, by a rough count from the net moment, may have their d level partly filled, and no run started from a Jahn–Teller distortion that alternates from ion to ion. So r²SCAN could have missed a gap that needs such a distortion, or an order of the orbitals or charges.", "The ground state leaves out spin–orbit coupling, which is strong on Rh, and can change or remove the moments, and with them the order and any gap."]}, "run_times": {"this_property": ["Drawing of randomly displaced supercells: 3 s on 4 vCPUs (Intel Xeon).", "r²SCAN single point, 82 runs (spin-polarised): from 19 s (54 atoms, 3×3×3 k-mesh) to 5.6 min (90 atoms, 30 k-points) on 16 vCPUs, summing to 2.7 h.", "phono3py and FourPhonon, phonon Boltzmann transport with three-phonon scattering and randomly sampled four-phonon processes, after a fit of force constants to given forces (18 atoms, 405 three-phonon q-points): 4.2 min on 16 vCPUs (AMD EPYC).", "Together these used 45 vCPU-hours."]}}